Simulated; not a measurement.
{"series": "A free film of brookite (Pbca) TiO2 with (010) faces, 6 layers of cations thick, at its crystal's own lattice, with n × (H2O taken up) on each face of the cell", "what_changes": "the number n", "about": "These values are gathered from the members' own records, and the series may have further members that aren't given here. A pair of members is compared in the methods that have both. The methods disagree on it if two put it in opposite orders, each by more than any stated margin, and it's otherwise too close to tell if one is within that margin. Signs are counted likewise. A percentage is null where the mean size is within the margin. Agreement between methods doesn't show that they're right.", "quantities": [{"quantity": "the mean surface energy of its two faces, against free H2O at 0 K, in J/m²", "methods_and_checks": ["Single points, in VASP unless another code is named, on r²SCAN+rVV10 structures that the learned potential PET-MAD searched, at 0 K with static nuclei. One-shot HSE06 is HSE06's energy and levels on r²SCAN+rVV10's orbitals, without self-consistency. r²SCAN+rVV10's adsorption energies of water, with no vibrations, against 10 heats measured on oxides' powders: 39% off on average (our mark is 25%), and 10 are too large in size; the changes between them are 59% off (mark 50%), and 26 of 33 go the right way. This missed our marks. r²SCAN+rVV10's adsorption energies of water and ammonia, with no vibrations, against 6 from thermal desorption off single faces of TiO2 and MgO: 24% off on average (our mark is 25%), and 5 are too large in size; the changes between them are 40% off (mark 50%), and 6 of 6 go the right way. This met our marks. r²SCAN+rVV10's surface energies with water, against 7 measured on powders: 62% off on average (our mark is 25%), and 0 are too large in size; the changes between them are 92% off (mark 50%), and 13 of 17 go the right way. This missed our marks. A search with twice the effort, from another seed, found a lower form, by over 0.02 J/m², in 3 of 34 films with an ending or moved ions that keep their phase. The largest gain was 0.09 J/m², or 8% of their mean surface energy. The records give the forms so found, but a film with no such start may have missed as much."], "members": [{"member": "n = 2", "r²SCAN+rVV10": 0.353, "r²SCAN": 0.232, "PBEsol": 0.139, "LDA": 0.095, "one-shot HSE06": 0.207}, {"member": "n = 5", "note": "Some of its molecules are on no cation, and its levels depend on how those are turned, so they aren't compared.", "r²SCAN+rVV10": -0.607, "r²SCAN": -0.574, "PBEsol": -0.666, "LDA": -1.106, "one-shot HSE06": -0.393}], "agreement": {"margin": 0.02, "all methods": {"on_each_member's_sign": {"agree": 2, "disagree": 0}, "on_each_pair's_order": {"agree": 1, "disagree": 0}}, "r²SCAN against r²SCAN+rVV10": {"on_each_member's_sign": {"agree": 2, "disagree": 0}, "on_each_pair's_order": {"agree": 1, "disagree": 0}, "mean_difference": -0.044, "mean_absolute_difference_as_percent_of_the_mean_size": 16.0, "mean_absolute_difference_in_changes_between_members_as_percent_of_their_mean_size": 16.0}, "PBEsol against r²SCAN+rVV10": {"on_each_member's_sign": {"agree": 2, "disagree": 0}, "on_each_pair's_order": {"agree": 1, "disagree": 0}, "mean_difference": -0.137, "mean_absolute_difference_as_percent_of_the_mean_size": 28.4, "mean_absolute_difference_in_changes_between_members_as_percent_of_their_mean_size": 16.1}, "LDA against r²SCAN+rVV10": {"on_each_member's_sign": {"agree": 2, "disagree": 0}, "on_each_pair's_order": {"agree": 1, "disagree": 0}, "mean_difference": -0.379, "mean_absolute_difference_as_percent_of_the_mean_size": 78.9, "mean_absolute_difference_in_changes_between_members_as_percent_of_their_mean_size": 25.1}, "one-shot HSE06 against r²SCAN+rVV10": {"on_each_member's_sign": {"agree": 2, "disagree": 0}, "on_each_pair's_order": {"agree": 1, "disagree": 0}, "mean_difference": 0.034, "mean_absolute_difference_as_percent_of_the_mean_size": 37.5, "mean_absolute_difference_in_changes_between_members_as_percent_of_their_mean_size": 37.5}}}, {"quantity": "the film's energy over the compound's usual crystal, against free H2O at 0 K, in meV per cation", "methods_and_checks": ["Single points, in VASP unless another code is named, on r²SCAN+rVV10 structures that the learned potential PET-MAD searched, at 0 K with static nuclei. One-shot HSE06 is HSE06's energy and levels on r²SCAN+rVV10's orbitals, without self-consistency. r²SCAN+rVV10's adsorption energies of water, with no vibrations, against 10 heats measured on oxides' powders: 39% off on average (our mark is 25%), and 10 are too large in size; the changes between them are 59% off (mark 50%), and 26 of 33 go the right way. This missed our marks. r²SCAN+rVV10's adsorption energies of water and ammonia, with no vibrations, against 6 from thermal desorption off single faces of TiO2 and MgO: 24% off on average (our mark is 25%), and 5 are too large in size; the changes between them are 40% off (mark 50%), and 6 of 6 go the right way. This met our marks. r²SCAN+rVV10's surface energies with water, against 7 measured on powders: 62% off on average (our mark is 25%), and 0 are too large in size; the changes between them are 92% off (mark 50%), and 13 of 17 go the right way. This missed our marks. A search with twice the effort, from another seed, found a lower form, by over 0.02 J/m², in 3 of 34 films with an ending or moved ions that keep their phase. The largest gain was 0.09 J/m², or 8% of their mean surface energy. The records give the forms so found, but a film with no such start may have missed as much."], "members": [{"member": "n = 2", "r²SCAN+rVV10": 70.5, "r²SCAN": 28.0, "PBEsol": -7.9, "LDA": -8.4, "one-shot HSE06": 8.0}, {"member": "n = 5", "note": "Some of its molecules are on no cation, and its levels depend on how those are turned, so they aren't compared.", "r²SCAN+rVV10": -164.0, "r²SCAN": -169.0, "PBEsol": -204.6, "LDA": -301.8, "one-shot HSE06": -138.7}], "agreement": {"margin": 3.0, "all methods": {"on_each_member's_sign": {"agree": 1, "disagree": 1}, "on_each_pair's_order": {"agree": 1, "disagree": 0}}, "r²SCAN against r²SCAN+rVV10": {"on_each_member's_sign": {"agree": 2, "disagree": 0}, "on_each_pair's_order": {"agree": 1, "disagree": 0}, "mean_difference": -23.8, "mean_absolute_difference_as_percent_of_the_mean_size": 20.3, "mean_absolute_difference_in_changes_between_members_as_percent_of_their_mean_size": 16.0}, "PBEsol against r²SCAN+rVV10": {"on_each_member's_sign": {"agree": 1, "disagree": 1}, "on_each_pair's_order": {"agree": 1, "disagree": 0}, "mean_difference": -59.5, "mean_absolute_difference_as_percent_of_the_mean_size": 50.7, "mean_absolute_difference_in_changes_between_members_as_percent_of_their_mean_size": 16.1}, "LDA against r²SCAN+rVV10": {"on_each_member's_sign": {"agree": 1, "disagree": 1}, "on_each_pair's_order": {"agree": 1, "disagree": 0}, "mean_difference": -108.0, "mean_absolute_difference_as_percent_of_the_mean_size": 92.4, "mean_absolute_difference_in_changes_between_members_as_percent_of_their_mean_size": 25.1}, "one-shot HSE06 against r²SCAN+rVV10": {"on_each_member's_sign": {"agree": 2, "disagree": 0}, "on_each_pair's_order": {"agree": 1, "disagree": 0}, "mean_difference": -18.6, "mean_absolute_difference_as_percent_of_the_mean_size": 37.4, "mean_absolute_difference_in_changes_between_members_as_percent_of_their_mean_size": 37.4}}}, {"quantity": "the energy of the change from the bare film, against free H2O at 0 K, in eV for each (H2O taken up)", "methods_and_checks": ["Single points, in VASP unless another code is named, on r²SCAN+rVV10 structures that the learned potential PET-MAD searched, at 0 K with static nuclei. One-shot HSE06 is HSE06's energy and levels on r²SCAN+rVV10's orbitals, without self-consistency. r²SCAN+rVV10's adsorption energies of water, with no vibrations, against 10 heats measured on oxides' powders: 39% off on average (our mark is 25%), and 10 are too large in size; the changes between them are 59% off (mark 50%), and 26 of 33 go the right way. This missed our marks. r²SCAN+rVV10's adsorption energies of water and ammonia, with no vibrations, against 6 from thermal desorption off single faces of TiO2 and MgO: 24% off on average (our mark is 25%), and 5 are too large in size; the changes between them are 40% off (mark 50%), and 6 of 6 go the right way. This met our marks. r²SCAN+rVV10's surface energies with water, against 7 measured on powders: 62% off on average (our mark is 25%), and 0 are too large in size; the changes between them are 92% off (mark 50%), and 13 of 17 go the right way. This missed our marks. A search with twice the effort, from another seed, found a lower form, by over 0.02 J/m², in 3 of 34 films with an ending or moved ions that keep their phase. The largest gain was 0.09 J/m², or 8% of their mean surface energy. The records give the forms so found, but a film with no such start may have missed as much."], "members": [{"member": "n = 2", "r²SCAN+rVV10": -1.362, "r²SCAN": -1.215, "PBEsol": -1.188, "LDA": -1.607, "one-shot HSE06": -1.026}, {"member": "n = 5", "note": "Some of its molecules are on no cation, and its levels depend on how those are turned, so they aren't compared.", "r²SCAN+rVV10": -1.108, "r²SCAN": -0.959, "PBEsol": -0.947, "LDA": -1.347, "one-shot HSE06": -0.763}], "agreement": {"margin": 0.03, "all methods": {"on_each_member's_sign": {"agree": 2, "disagree": 0}, "on_each_pair's_order": {"agree": 1, "disagree": 0}}, "r²SCAN against r²SCAN+rVV10": {"on_each_member's_sign": {"agree": 2, "disagree": 0}, "on_each_pair's_order": {"agree": 1, "disagree": 0}, "mean_difference": 0.148, "mean_absolute_difference_as_percent_of_the_mean_size": 12.0, "mean_absolute_difference_in_changes_between_members_as_percent_of_their_mean_size": 0.8}, "PBEsol against r²SCAN+rVV10": {"on_each_member's_sign": {"agree": 2, "disagree": 0}, "on_each_pair's_order": {"agree": 1, "disagree": 0}, "mean_difference": 0.168, "mean_absolute_difference_as_percent_of_the_mean_size": 13.6, "mean_absolute_difference_in_changes_between_members_as_percent_of_their_mean_size": 5.1}, "LDA against r²SCAN+rVV10": {"on_each_member's_sign": {"agree": 2, "disagree": 0}, "on_each_pair's_order": {"agree": 1, "disagree": 0}, "mean_difference": -0.242, "mean_absolute_difference_as_percent_of_the_mean_size": 19.6, "mean_absolute_difference_in_changes_between_members_as_percent_of_their_mean_size": 2.4}, "one-shot HSE06 against r²SCAN+rVV10": {"on_each_member's_sign": {"agree": 2, "disagree": 0}, "on_each_pair's_order": {"agree": 1, "disagree": 0}, "mean_difference": 0.341, "mean_absolute_difference_as_percent_of_the_mean_size": 27.6, "mean_absolute_difference_in_changes_between_members_as_percent_of_their_mean_size": 3.5}}}, {"quantity": "the mean surface stress, in N/m", "methods_and_checks": ["Single points, in VASP unless another code is named, on r²SCAN+rVV10 structures that the learned potential PET-MAD searched, at 0 K with static nuclei. One-shot HSE06 is HSE06's energy and levels on r²SCAN+rVV10's orbitals, without self-consistency. It hasn't been checked against measurements. A search with twice the effort, from another seed, found a lower form, by over 0.02 J/m², in 3 of 34 films with an ending or moved ions that keep their phase. The largest gain was 0.09 J/m², or 8% of their mean surface energy. The records give the forms so found, but a film with no such start may have missed as much."], "members": [{"member": "n = 2", "r²SCAN+rVV10": -0.44}, {"member": "n = 5", "note": "Some of its molecules are on no cation, and its levels depend on how those are turned, so they aren't compared.", "r²SCAN+rVV10": -0.12}]}]}